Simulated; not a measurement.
{"formula": "Cs2KBr3", "space_group": "P-3m1", "property": "Bader charges", "method": {"name": "r²SCAN+rVV10, with Bader's analysis of the density", "program": "our DFT code", "known_error": "In our tests on over 100 crystals, our DFT code's and VASP's mean charges of an element differed by 0.01 e in the median, and by about 0.3 e at most, in perchlorates, where our DFT code's match a calculation with all the electrons."}, "notes": ["A Bader charge is not an oxidation state: in a salt it's usually smaller, and in an alloy it also counts how the atoms share the space.", "Our own script averages the atoms' charges, and gives any maximum of the density on a bond between two like atoms of a non-metal or metalloid to those atoms.", "The remaining notes are on the crystal's structure and ground state.", "The gap of a halide in r²SCAN+rVV10 is typically 25 to 35% too narrow, by our tests."], "values": {"mean_charges_e": {"Cs": 0.83, "K": 0.85, "Br": -0.84}, "mean_basin_volumes_Å3": {"Cs": 40.5, "K": 22.9, "Br": 48.4}}, "structure": {"cell": {"a": 4.906, "c": 12.289}, "sites": [["Cs", "2d", "1/3", "2/3", 0.3213], ["K", "1a", 0, 0, 0], ["Br", "1b", 0, 0, 0.5], ["Br", "2d", "1/3", "2/3", 0.8578]], "relaxed_in": "r²SCAN+rVV10", "starting_structure": "a calculated one from the Open Quantum Materials Database"}, "ground_state": {"method": "r²SCAN+rVV10", "program": "our DFT code", "energy_above_hull_meV_per_atom": 37, "magnetic_order": "none"}, "notes_on_the_results": {"notes": ["The basins leave out 3% of the cell, where the density is under 0.001 electrons per bohr³."]}, "run_times": {"this_property": ["Our DFT code, r²SCAN+rVV10 single point with Bader charges (6 atoms, 144 k-points): 14 s on 4 vCPUs (Intel Xeon)."]}}